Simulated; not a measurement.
{"formula": "Mg30CrTiO32", "space_group": "P4/mmm", "property": "effective masses", "method": {"name": "r²SCAN+U without spin–orbit coupling or phonons, as the bare bands' conductivity masses, averaged over each edge's carriers at 300 K", "program": "The DFT code and BoltzTraP2 26.3.1"}, "notes": ["A carrier's mass is the harmonic mean over directions.", "The distance to the next band is the least at one k-point, among the states within 0.1 eV of the edge.", "The masses are averaged over magnetic domains.", "A density-of-states mass is that of one band with both spins which would hold as many carriers.", "The moments are held in their order, which a real crystal may have lost at 300 K. Another order, even of nearly the same energy, can halve or double a heavy mass.", "Values are capped at 50 mₑ. A heavier mass is only rough, and the interpolation's noise can make it far too light.", "The calculated cell is nearly 32 copies of a smaller one. That folds the bands, so the next band can be the same one, brought from another wavevector.", "These masses can depend strongly on the U, and with the same U two codes differed by a quarter in one of our tests. Real carriers in such a crystal may hop as small polarons, which are left out.", "The remaining notes are on the crystal's structure and ground state.", "In our tests on oxides, the gap in r²SCAN with a U missed measured ones by 0.5 eV on average, and was about as often too wide as too narrow.", "r²SCAN+U can choose the wrong magnetic order, or give one to a crystal that really has none."], "caution": "Some of these results are doubtful; see the notes after them.", "structure": {"cell": {"a": 8.418, "c": 8.496}, "sites": [["Mg", "1a", 0, 0, 0], ["Mg", "1c", 0.5, 0.5, 0], ["Mg", "2e", 0, 0.5, 0.5], ["Mg", "2f", 0, 0.5, 0], ["Mg", "4j", 0.25, 0.25, 0], ["Mg", "4k", 0.2493, 0.2493, 0.5], ["Mg", "8s", 0.249, 0, 0.2477], ["Mg", "8t", 0.2486, 0.5, 0.2486], ["Cr", "1b", 0, 0, 0.5], ["Ti", "1d", 0.5, 0.5, 0.5], ["O", "2g", 0, 0, 0.2343], ["O", "2h", 0.5, 0.5, 0.2434], ["O", "4i", 0, 0.5, 0.2499], ["O", "4l", 0.2527, 0, 0], ["O", "4m", 0.2491, 0, 0.5], ["O", "4n", 0.2496, 0.5, 0], ["O", "4o", 0.2427, 0.5, 0.5], ["O", "8r", 0.25, 0.25, 0.2506]], "relaxed_in": "r²SCAN+U (U = 1 eV on Cr and 1.4 eV on Ti)", "starting_structure": "a calculated one from the Materials Project"}, "values": {"electron_mass_mₑ": 26, "electron_masses_by_direction_mₑ": {"in the ab plane": 18, "along c": "over 50"}, "electron_density_of_states_mass_mₑ": 7.9, "effective_density_of_conduction_states_at_300_K_per_cm3": 5.6e+20, "distance_to_the_next_conduction_band_of_its_spin_eV": 0.16, "distance_to_the_conduction_bottom_of_the_other_spin_eV": 0.16, "hole_mass_mₑ": "over 50", "hole_masses_by_direction_mₑ": {"in the ab plane": "over 50", "along c": "over 50"}, "hole_density_of_states_mass_mₑ": 20, "effective_density_of_valence_states_at_300_K_per_cm3": 2.2e+21, "distance_to_the_next_valence_band_of_its_spin_eV": 0.0, "distance_to_the_valence_top_of_the_other_spin_eV": 0.05}, "ground_state": {"method": "r²SCAN+U", "program": "dft", "energy_above_hull_meV_per_atom": 44, "magnetic_order": "ferrimagnetic", "kind_of_order_is_decided_in_this_method": false}, "notes_on_the_results": {"notes": ["Electrons: 17.5 mₑ in the ab plane and 1300 along c, with a harmonic mean of 26.0. Their density-of-states mass, that of one band with both spins which would hold as many carriers as all their valleys do, is 7.92 mₑ. At the edge's own wavevector, the next band of its spin lies 0.16 eV higher. Among the states within 0.1 eV of the edge, that vertical distance is no smaller. The other spin's edge lies about 0.16 eV higher.", "Holes: 200 mₑ in the ab plane and 210 along c, with a harmonic mean of 200. Their density-of-states mass, that of one band with both spins which would hold as many carriers as all their valleys do, is 19.5 mₑ. At the edge's own wavevector, the next band of its spin lies 0.01 eV lower. Among the states within 0.1 eV of the edge, that vertical distance falls to zero. The other spin's edge lies about 0.05 eV lower.", "The remaining notes are on the crystal's structure and ground state.", "The lowest calculated mixture of competing phases rests on the fitted energy of Cr, with which that metal's compounds are usually off by 0.1 eV for each of its atoms, and seldom by over 0.3. Alloys and other metal-rich compounds of Cr are left out in r²SCAN+U, and one of them might lower the mixture.", "The magnetic order is undecided, since the lowest states are too close to rank with confidence."], "on_the_method": {"known_error": "We have no test on magnets or on bands as narrow as its electrons' and holes', whose masses depend strongly on the functional and the U, and whose real carriers often hop as small polarons."}}, "run_times": {"this_property": ["r²SCAN+U single point with band energies, 7 runs (64 atoms, 96 k-points, spin-polarised): from 2.0 min (bands at 58 k-points) to 6.3 min (bands at 160 k-points) on 16 vCPUs (Intel Xeon), summing to 32 min.", "BoltzTraP2, band interpolation and Boltzmann transport (64 atoms, 6 bands, 154 irreducible k-points): 3 s on 4 vCPUs (AMD EPYC).", "Together these used 8.6 vCPU-hours."]}}